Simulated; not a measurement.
{"formula": "Ca2SnO4", "space_group": "Imma", "property": "Mössbauer parameters", "of": {"nucleus": "119Sn"}, "method": {"name": "r²SCAN", "program": "dft", "known_error": "In our tests its isomer shifts missed 27 measured ones by 0.12 mm/s on average, and its splittings were typically a quarter off, and too large for tin(II)."}, "notes": ["The parameters are for atoms at rest. Velocities are for the γ ray of 23.87 keV. The splitting has the sign of eQVzz, for the excited level's tabulated quadrupole moment Q of −132 mb (Stone, IAEA, INDC(NDS)-0833, 2021).", "The isomer shift is against CaSnO₃ or SnO₂, from the density at the nucleus by a straight line that is fitted to the measured shifts of 27 sites. How well it ranks similar crystals hasn't been tested.", "Spin–orbit coupling is left out, which can move the gradients at and beside Sn. In our tests it moved some heavy elements' by next to nothing, and Bi's in Bi₂Se₃ by over half.", "The remaining notes are on the crystal's structure and ground state.", "The gap in r²SCAN is typically 20 to 30% too narrow, by our tests."], "values": {"sites": {"Sn": {"isomer_shift_mm_per_s": 0.24, "quadrupole_splitting_mm_per_s": 1.12, "Vzz_1e21_V_per_m2": -12.7, "asymmetry": 0.62, "Vzz_axis": "towards a neighbouring O"}}}, "structure": {"cell": {"a": 6.474, "b": 6.645, "c": 9.523}, "sites": [["Ca", "4a", 0, 0, 0], ["Ca", "4e", 0, 0.25, 0.6114], ["Sn", "4c", 0.25, 0.25, 0.25], ["O", "8h", 0, 0.0373, 0.2486], ["O", "8i", 0.24, 0.25, 0.0364]], "relaxed_in": "r²SCAN", "starting_structure": "a guess, made by putting other elements into another crystal's structure, and relaxing or resizing it with learned potentials"}, "ground_state": {"method": "r²SCAN", "program": "dft", "energy_above_hull_meV_per_atom": 77, "magnetic_order": "none"}, "notes_on_the_results": {"notes": ["By Löwdin's projections, Sn's valence shell holds 0.83 s and 1.49 p electrons, of which the p orbital along the axis of Vzz holds 0.51 electrons, and the two across it 0.49 each on average. These counts move charge from anions to cations, so they compare only between sites with like neighbours, and to about 0.03 electron. In our tests an imbalance of under 0.2 electron followed the gradient poorly. In a few test crystals an s electron was worth about +3.6 mm/s of shift, and a p electron −0.4.", "The remaining notes are on the crystal's structure and ground state.", "The crystal lies 77 meV per atom above another structure of this formula, a measured one (COD 1529022) in space group Pbam."]}, "run_times": {"this_property": ["r²SCAN single point with electric field gradients (14 atoms, 200 k-points): 10 s on 4 vCPUs (AMD EPYC).", "r²SCAN single point (14 atoms, 200 k-points): 15 s on 4 vCPUs (AMD EPYC).", "Together these used 1.7 vCPU-minutes."]}}